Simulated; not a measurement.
{"formula": "PdIrVO6", "space_group": "P-31c", "property": "relaxed structure and formation energy", "method": {"name": "r²SCAN", "program": "dft", "known_error": "On oxides and halides in our tests, it missed measured formation enthalpies by 0.07 eV per atom and volumes by 1% on average. Its competing phases and elements may have used any of our builds. Put on one zero, their energies agreed within 0.13 meV per atom in nine of ten, but about one magnetic run in fifty ended in another state."}, "notes": ["A learned potential took the relaxation's first steps, and DFT finished it. No distortion of lower symmetry was looked for, except any that an order of spins or orbitals brings, so the crystal may be unstable against one.", "The values with spin–orbit coupling rest on a further run, with no atom moved. All the others leave it out.", "The hull is built from a list of measured and predicted phases of these elements, in the same method. Most of those were relaxed by a learned potential and then loosely by DFT, which in a few left the potential's cell as it was.", "In our tests the cohesive energies of 22 transition metals missed by 0.4 eV per atom on average, and a compound carries its elements' errors in proportion.", "The formation energy is relative to fcc Pd (ferromagnetic in r²SCAN, unlike the real metal; the moments lower that metal by about 10 meV per Pd atom), fcc Ir, bcc V and O₂ molecules.", "Our list of phases has no other structure of this formula, so none was compared.", "Its two gaps alone don't show whether spin–orbit coupling has inverted the bands.", "With spin–orbit coupling a gap in r²SCAN is usually too narrow, unless the bands are inverted, so it needn't be nearer the real one than the gap without."], "caution": "Some of these results are doubtful; see the notes after them.", "structure": {"cell": {"a": 4.865, "c": 8.974}, "sites": [["Pd", "2b", 0, 0, 0], ["Ir", "2c", "1/3", "2/3", 0.25], ["V", "2d", "2/3", "1/3", 0.25], ["O", "12i", 0.0157, 0.3506, 0.6293]], "relaxed_in": "r²SCAN", "before_relaxation": {"source": "a calculated one from the Alexandria database", "space_group": "P-31c", "cell": {"a": 4.984, "c": 9.073}, "sites": [["Pd", "2b", 0, 0, 0], ["Ir", "2c", "1/3", "2/3", 0.25], ["V", "2d", "2/3", "1/3", 0.25], ["O", "12i", 0.0127, 0.3546, 0.6308]]}}, "values": {"formation_energy_eV_per_atom": -1.334, "energy_above_hull_meV_per_atom": 92, "cohesive_energy_eV_per_atom": 4.99, "band_gap_eV": 0.2, "gap_is_direct": false, "least_direct_gap_eV": 0.3, "density_g_per_cm3": 8.04, "volume_Å3_per_atom": 10.22, "magnetic_order": "none", "formation_energy_with_spin_orbit_eV_per_atom": -1.343, "band_gap_with_spin_orbit_eV": 0.07, "least_direct_gap_with_spin_orbit_eV": 0.25, "dimensions_of_bonding": 3, "is_polar": false, "nearest_neighbours_Å": {"V–O": 1.88, "Ir–O": 1.98, "Pd–O": 2.03}, "neighbours": {"Pd": "6 O at 2.03 Å [PdO₆ octahedron]", "Ir": "6 O at 1.98 Å [IrO₆ octahedron, angles 84 to 93°]", "V": "6 O at 1.88 Å [VO₆ octahedron]", "O": "1 V at 1.88 Å, 1 Ir at 1.98 Å and 1 Pd at 2.03 Å"}, "shortest_distances_of_other_pairs_Å": {"Ir–V": 2.81, "Pd–Ir": 3.59, "Pd–V": 3.59}, "lowest_mixture_of_other_formulas": [{"formula": "V2O5", "space_group": "P4/n", "share_of_atoms": 0.389, "formation_energy_eV_per_atom": -2.478, "structure_is_from": "our own calculations"}, {"formula": "PdIrO4", "space_group": "P2/m", "share_of_atoms": 0.333, "formation_energy_eV_per_atom": -0.719, "structure_is_from": "our own calculations"}, {"formula": "IrO2", "space_group": "P4_2/mnm", "share_of_atoms": 0.167, "formation_energy_eV_per_atom": -0.949, "structure_is_from": "the Materials Project"}, {"formula": "PdO", "space_group": "P4_2/mmc", "share_of_atoms": 0.111, "formation_energy_eV_per_atom": -0.586, "structure_is_from": "the Materials Project"}], "energy_above_that_mixture_meV_per_atom": 92}, "notes_on_the_results": {"notes": ["With a gap as narrow as this crystal's, r²SCAN can put the wrong valley lowest, as it does in Ge.", "Through its 6 O, Pd shares corners with 6 Ir and 6 V. Through its 6 O, Ir shares edges with 3 V, and corners with 6 Pd. Through its 6 O, V shares edges with 3 Ir, and corners with 6 Pd.", "The V₂O₅ in the mixture lies 12 meV per atom below a measured form, which is in space group Pmmn (COD 2020756).", "No lower state came from starting with parallel or opposed spins.", "The band gap is indirect, from a point near k = (0.34, 0.32, 0) to M. The least direct gap lies at a point near k = (0.43, 0.13, 0.03). Here k is in the reciprocal axes of the conventional cell.", "In r²SCAN, a gap as narrow as this crystal's is often half the real one, or less."]}, "run_times": {"relaxation_and_ground_state": ["The learned potential PET-OMat, first guess at the structure, which DFT may not use (18 atoms): 8 s on 4 vCPUs (AMD EPYC).", "r²SCAN single point, 8 runs (18 atoms): from 9 s (75 k-points) to 29 s (144 k-points, spin-polarised, light settings) on 4 vCPUs (Intel Xeon), summing to 3.0 min.", "r²SCAN single point, 4 runs (spin-polarised, light settings): from 4 s (18 atoms, 144 k-points) to 29 s (36 atoms, 72 k-points) on 16 vCPUs, summing to 74 s.", "r²SCAN relaxation (18 atoms, 144 k-points, 6 steps): 6 s on 16 vCPUs (AMD EPYC).", "r²SCAN single point with band energies (18 atoms, 150 k-points, bands at 99 k-points): 21 s on 16 vCPUs (Intel Xeon).", "r²SCAN single point with band energies, 4 runs (18 atoms, 150 k-points): from 19 s (bands at 14 k-points) to 29 s (bands at 42 k-points) on 4 vCPUs (Intel Xeon), summing to 97 s.", "r²SCAN+SOC single point with band energies, 2 runs (18 atoms, 75 k-points): 9 s (with a search for the band edges over many further k-points) and 14 s (bands at 12 k-points) on 16 vCPUs.", "Together these used 52 vCPU-minutes."]}}